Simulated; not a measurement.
{"formula": "MnFeRh4Ga2", "space_group": "P4/mmm", "property": "electric field gradients and quadrupole couplings", "method": {"name": "r²SCAN", "program": "dft", "known_error": "In our tests on 74 crystals, none a known magnet or with a U, 83 quadrupole couplings lay typically 10% from the measured ones, but small ones can be far off, and in four salts with nearly degenerate d orbitals Fe's Mössbauer splittings were mostly 1.6 to 3 times too large."}, "notes": ["The gradients are for atoms at rest. Vzz is the tensor's principal value of largest size. A coupling is the size of eQVzz/h, for the isotope's tabulated quadrupole moment Q (Stone, IAEA, INDC(NDS)-0833, 2021). A site's number counts its element's sites in the structure's order.", "The gradients are those of the magnetic state, whose order, uneven filling of the orbitals or slight distortion can give a site a gradient or an asymmetry that the structure's symmetry forbids. Where it makes a site's atoms differ, the largest is given. An NQR line leaves out the hyperfine field of that order, which would split it.", "The remaining notes are on the crystal's structure and ground state.", "r²SCAN can give a metal moments that are too large, or that the real one lacks, and can choose the wrong order."], "caution": "Some of these results are doubtful; see the notes after them.", "values": {"sites": {"Mn": {"Vzz_1e21_V_per_m2": -0.19, "asymmetry": 0.0, "isotope": "55Mn", "quadrupole_coupling_size_MHz": 1.49, "highest_NQR_line_MHz": 0.448}, "Fe": {"Vzz_1e21_V_per_m2": 0.5, "asymmetry": 0.0}, "Rh": {"Vzz_1e21_V_per_m2": 1.05, "asymmetry": 0.99}, "Ga1": {"Vzz_1e21_V_per_m2": -0.29, "asymmetry": 0.0, "Vzz_axis": "along c", "isotope": "69Ga", "quadrupole_coupling_size_MHz": 1.18, "highest_NQR_line_MHz": 0.59}, "Ga2": {"Vzz_1e21_V_per_m2": 0.38, "asymmetry": 0.0, "Vzz_axis": "along c", "isotope": "69Ga", "quadrupole_coupling_size_MHz": 1.55, "highest_NQR_line_MHz": 0.777}}}, "structure": {"cell": {"a": 4.244, "c": 6.006}, "sites": [["Mn", "1a", 0, 0, 0], ["Fe", "1d", 0.5, 0.5, 0.5], ["Rh", "4i", 0, 0.5, 0.2544], ["Ga", "1b", 0, 0, 0.5], ["Ga", "1c", 0.5, 0.5, 0]], "relaxed_in": "r²SCAN", "starting_structure": "a calculated one from the Open Quantum Materials Database"}, "ground_state": {"method": "r²SCAN", "program": "dft", "energy_above_hull_meV_per_atom": 0, "magnetic_order": "ferromagnetic"}, "notes_on_the_results": {"notes": ["At Ga1, a coarser mesh of k-points changes the gradient by 6%.", "By Löwdin's projections, Ga1's p orbital along the axis of Vzz holds 0.83 electrons, and the two across it 0.83 each on average; Ga2's p orbital along the axis of Vzz holds 0.83 electrons, and the two across it 0.83 each on average. These counts move charge from anions to cations, so they compare only between sites with like neighbours, and to about 0.03 electron. In our tests an imbalance of under 0.2 electron followed the gradient poorly.", "At Mn, Fe and Rh, a coarser mesh of k-points may change the gradient by up to a quarter, or by 0.04 × 10²¹ V/m² where it is small.", "Where the asymmetry is near 1, Vzz's sign and axis say little."]}, "run_times": {"this_property": ["r²SCAN single point with electric field gradients, 2 runs (8 atoms, spin-polarised): 29 s (1,694 k-points) and 55 s (3,528 k-points) on 16 vCPUs (AMD EPYC).", "r²SCAN single point (8 atoms, 768 k-points, spin-polarised): 63 s on 4 vCPUs (AMD EPYC).", "Together these used 27 vCPU-minutes."]}}